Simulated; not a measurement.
{"series": "On GaF₃(01-12) with one added GaF₃ unit, a reagent hands one Cl to one Ga atom, and leaves with one of the surface's halogen atoms", "what_changes": "the reagent", "about": "These values are gathered from the members' own records, and the series may have further members that aren't given here. A pair of members is compared in the methods that have both. The methods disagree on it if two put it in opposite orders, each by more than any stated margin, and it's otherwise too close to tell if one is within that margin. Signs are counted likewise. A percentage is null where the mean size is within the margin. Agreement between methods doesn't show that they're right.", "quantities": [{"quantity": "the barrier from the lowest earlier minimum on the surface to the saddle, in eV"}, {"quantity": "the largest rise on the whole way from the reactants to the products, any desorption included, in eV", "methods_and_checks": ["A model of a step in thermal atomic layer etching. Materials and reagents are varied systematically, so this pair needn't be a known or workable etch. A star marks what is bound to the surface. Each gas is the one written molecule, though some would condense or form dimers, as those of Al and Ga do strongly. Plane-wave PAW DFT on slabs in the DFT code, with no zero-point terms. A learned potential proposed the structures, r²SCAN+rVV10 converged them, and any other method is a single point on those. This sort missed our check against the temperatures at which chlorosilanes begin to exchange Cl for F on fluoride powders, which tests only an order. Over 14 cases, the path's highest point over the free reagent in r²SCAN+rVV10 put 16 of 22 like pairs (73%) in the measured order, where the mark was 75% and chance gives 50%. No other reagent or sort of surface was tested. Si(CH₃)₄, which doesn't react, lay above SiCl₄ on 5 of the 5 fluorides that have both values, where the mark was 5 of 6. No single step's measured barrier was found. RPBE has no dispersion term, so can put a state that dispersion binds, as it does a large adsorbed molecule, far too high. The methods' agreement is therefore also counted without it. A search with twice the effort and another seed led DFT to a highest saddle or a product over 0.1 eV lower in 8 of 28 repeated cases (by up to 1.19 eV), and to another sort of outcome in 3. On bare oxides alone, it found a lower one in 4 of 7. "], "members": [{"member": "HCl", "note": "F* + HCl → Cl* + HF. H goes to a bridging F of the same Ga atom. The path also pulls the metal atom from its site. Another pose relaxed to a reacted state, so there may be an easier way. Its path ends far above the lowest product."}, {"member": "SiCl₂(CH₃)₂", "note": "F* + SiCl₂(CH₃)₂ → Cl* + SiFCl(CH₃)₂. Si goes to a bridging F of the same Ga atom. The path starts with the metal atom's site already opened, whose barrier is unknown. No path was converged up to one of its minima, so a higher saddle may lie there. A rearrangement probably hides the desorption's cost, so it may be far too low. In r²SCAN+rVV10 it is the leaving molecule's desorption (with any later settling of the surface), after the exchange, from the most strongly bound state that a separate search found, into which no path was calculated. Along the path alone it's 1.26 eV. Its own record lists a doubt.", "r²SCAN+rVV10": 1.36, "HSE06-D3(BJ)": 1.22, "rev-vdW-DF2": 1.12, "RPBE": 1.38, "ωB97M-V": 1.32}, {"member": "SiCl₄", "note": "F* + SiCl₄ → Cl* + SiFCl₃. Si goes to a bridging F of the same Ga atom. A rearrangement probably hides the desorption's cost, so it may be far too low. Its own record lists a doubt. It counts from the gas bound at another site.", "r²SCAN+rVV10": 0.76, "HSE06-D3(BJ)": 0.73, "rev-vdW-DF2": 0.68, "RPBE": 1.31, "ωB97M-V": 0.71}, {"member": "TiCl₄", "note": "F* + TiCl₄ → Cl* + TiFCl₃. Ti goes to a terminal F of the same Ga atom. The Ti–F bond is already made at the path's start, and its forming may have a barrier. The barrier counts from a state in which one of the gas's ligands is also bonded to another metal atom than the reacting one, and so includes its release from there. No path was converged up to one of its minima, so a higher saddle may lie there. In r²SCAN+rVV10 it is the leaving molecule's desorption (with any later settling of the surface), after the exchange, from the most strongly bound state that was found, into which no path was calculated. Along the path alone it's 1.49 eV. Its own record lists a doubt. ", "r²SCAN+rVV10": 1.74, "HSE06-D3(BJ)": 1.45, "rev-vdW-DF2": 1.24, "RPBE": 0.44, "ωB97M-V": 1.62}], "agreement": {"margin": 0.03, "all methods but RPBE": {"on_each_member's_sign": {"agree": 3, "disagree": 0}, "on_each_pair's_order": {"agree": 3, "disagree": 0}}, "all methods": {"on_each_member's_sign": {"agree": 3, "disagree": 0}, "on_each_pair's_order": {"agree": 1, "disagree": 2}}, "HSE06-D3(BJ) against r²SCAN+rVV10": {"on_each_member's_sign": {"agree": 3, "disagree": 0}, "on_each_pair's_order": {"agree": 3, "disagree": 0}, "mean_difference": -0.153, "mean_absolute_difference_as_percent_of_the_mean_size": 11.9, "mean_absolute_difference_in_changes_between_members_as_percent_of_their_mean_size": 26.5}, "rev-vdW-DF2 against r²SCAN+rVV10": {"on_each_member's_sign": {"agree": 3, "disagree": 0}, "on_each_pair's_order": {"agree": 3, "disagree": 0}, "mean_difference": -0.273, "mean_absolute_difference_as_percent_of_the_mean_size": 21.2, "mean_absolute_difference_in_changes_between_members_as_percent_of_their_mean_size": 42.9}, "ωB97M-V against r²SCAN+rVV10": {"on_each_member's_sign": {"agree": 3, "disagree": 0}, "on_each_pair's_order": {"agree": 3, "disagree": 0}, "mean_difference": -0.07, "mean_absolute_difference_as_percent_of_the_mean_size": 5.4, "mean_absolute_difference_in_changes_between_members_as_percent_of_their_mean_size": 8.2}, "RPBE against r²SCAN+rVV10": {"on_each_member's_sign": {"agree": 3, "disagree": 0}, "on_each_pair's_order": {"agree": 1, "disagree": 2}, "mean_difference": -0.243, "mean_absolute_difference_as_percent_of_the_mean_size": 48.4, "mean_absolute_difference_in_changes_between_members_as_percent_of_their_mean_size": 188.8}}}, {"quantity": "the saddle's energy from the gas, in eV"}, {"quantity": "the adsorption energy, in eV", "methods_and_checks": ["A model of a step in thermal atomic layer etching. Materials and reagents are varied systematically, so this pair needn't be a known or workable etch. A star marks what is bound to the surface. Each gas is the one written molecule, though some would condense or form dimers, as those of Al and Ga do strongly. Plane-wave PAW DFT on slabs in the DFT code, with no zero-point terms. A learned potential proposed the structures, r²SCAN+rVV10 converged them, and any other method is a single point on those. This sort missed our check against the temperatures at which chlorosilanes begin to exchange Cl for F on fluoride powders, which tests only an order. Over 14 cases, the path's highest point over the free reagent in r²SCAN+rVV10 put 16 of 22 like pairs (73%) in the measured order, where the mark was 75% and chance gives 50%. No other reagent or sort of surface was tested. Si(CH₃)₄, which doesn't react, lay above SiCl₄ on 5 of the 5 fluorides that have both values, where the mark was 5 of 6. No single step's measured barrier was found. RPBE has no dispersion term, so can put a state that dispersion binds, as it does a large adsorbed molecule, far too high. The methods' agreement is therefore also counted without it. A search with twice the effort and another seed led DFT to a highest saddle or a product over 0.1 eV lower in 8 of 28 repeated cases (by up to 1.19 eV), and to another sort of outcome in 3. On bare oxides alone, it found a lower one in 4 of 7. "], "members": [{"member": "HCl", "note": "No reliable value was found."}, {"member": "SiCl₂(CH₃)₂", "note": "F* + SiCl₂(CH₃)₂ → Cl* + SiFCl(CH₃)₂. Its own record lists a doubt.", "r²SCAN+rVV10": -1.09, "HSE06-D3(BJ)": -0.94, "rev-vdW-DF2": -0.85, "RPBE": 0.3, "ωB97M-V": -1.03}, {"member": "SiCl₄", "note": "F* + SiCl₄ → Cl* + SiFCl₃. Its own record lists a doubt.", "r²SCAN+rVV10": -0.71, "HSE06-D3(BJ)": -0.62, "rev-vdW-DF2": -0.52, "RPBE": 0.47, "ωB97M-V": -0.67}, {"member": "TiCl₄", "note": "F* + TiCl₄ → Cl* + TiFCl₃. The gas is bound as an adduct, by its Ti to the surface's F. Its own record lists a doubt.", "r²SCAN+rVV10": -1.7, "HSE06-D3(BJ)": -1.46, "rev-vdW-DF2": -1.24, "RPBE": 0.24, "ωB97M-V": -1.59}], "agreement": {"margin": 0.03, "all methods but RPBE": {"on_each_member's_sign": {"agree": 3, "disagree": 0}, "on_each_pair's_order": {"agree": 3, "disagree": 0}}, "all methods": {"on_each_member's_sign": {"agree": 0, "disagree": 3}, "on_each_pair's_order": {"agree": 3, "disagree": 0}}, "HSE06-D3(BJ) against r²SCAN+rVV10": {"on_each_member's_sign": {"agree": 3, "disagree": 0}, "on_each_pair's_order": {"agree": 3, "disagree": 0}, "mean_difference": 0.16, "mean_absolute_difference_as_percent_of_the_mean_size": 13.7, "mean_absolute_difference_in_changes_between_members_as_percent_of_their_mean_size": 15.2}, "rev-vdW-DF2 against r²SCAN+rVV10": {"on_each_member's_sign": {"agree": 3, "disagree": 0}, "on_each_pair's_order": {"agree": 3, "disagree": 0}, "mean_difference": 0.297, "mean_absolute_difference_as_percent_of_the_mean_size": 25.4, "mean_absolute_difference_in_changes_between_members_as_percent_of_their_mean_size": 27.3}, "ωB97M-V against r²SCAN+rVV10": {"on_each_member's_sign": {"agree": 3, "disagree": 0}, "on_each_pair's_order": {"agree": 3, "disagree": 0}, "mean_difference": 0.07, "mean_absolute_difference_as_percent_of_the_mean_size": 6.0, "mean_absolute_difference_in_changes_between_members_as_percent_of_their_mean_size": 7.1}, "RPBE against r²SCAN+rVV10": {"on_each_member's_sign": {"agree": 0, "disagree": 3}, "on_each_pair's_order": {"agree": 3, "disagree": 0}, "mean_difference": 1.5, "mean_absolute_difference_as_percent_of_the_mean_size": 128.9, "mean_absolute_difference_in_changes_between_members_as_percent_of_their_mean_size": 76.8}}}, {"quantity": "the reaction energy, in eV", "methods_and_checks": ["A model of a step in thermal atomic layer etching. Materials and reagents are varied systematically, so this pair needn't be a known or workable etch. A star marks what is bound to the surface. Each gas is the one written molecule, though some would condense or form dimers, as those of Al and Ga do strongly. Plane-wave PAW DFT on slabs in the DFT code, with no zero-point terms. A learned potential proposed the structures, r²SCAN+rVV10 converged them, and any other method is a single point on those. This sort missed our check against the temperatures at which chlorosilanes begin to exchange Cl for F on fluoride powders, which tests only an order. Over 14 cases, the path's highest point over the free reagent in r²SCAN+rVV10 put 16 of 22 like pairs (73%) in the measured order, where the mark was 75% and chance gives 50%. No other reagent or sort of surface was tested. Si(CH₃)₄, which doesn't react, lay above SiCl₄ on 5 of the 5 fluorides that have both values, where the mark was 5 of 6. No single step's measured barrier was found. RPBE has no dispersion term, so can put a state that dispersion binds, as it does a large adsorbed molecule, far too high. The methods' agreement is therefore also counted without it. A search with twice the effort and another seed led DFT to a highest saddle or a product over 0.1 eV lower in 8 of 28 repeated cases (by up to 1.19 eV), and to another sort of outcome in 3. On bare oxides alone, it found a lower one in 4 of 7. "], "members": [{"member": "HCl", "note": "F* + HCl → Cl* + HF. The surface after is in the lowest form that was found with the ligand on that atom, and not the path's own. r²SCAN+rVV10 chose that product, and in RPBE the path's own is lower. Its own record lists a doubt.", "r²SCAN+rVV10": -0.31, "rev-vdW-DF2": -0.34, "RPBE": -0.33, "HSE06-D3(BJ)": -0.41, "ωB97M-V": -0.36}, {"member": "SiCl₂(CH₃)₂", "note": "F* + SiCl₂(CH₃)₂ → Cl* + SiFCl(CH₃)₂. The surface after is in the lowest form that was found with the ligand on that atom, and not the path's own. Its own record lists a doubt.", "r²SCAN+rVV10": -0.78, "rev-vdW-DF2": -0.76, "RPBE": -0.74, "HSE06-D3(BJ)": -0.79, "ωB97M-V": -0.81}, {"member": "SiCl₄", "note": "F* + SiCl₄ → Cl* + SiFCl₃. The surface after is in the lowest form that was found with the ligand on that atom, and not the path's own. Its own record lists a doubt.", "r²SCAN+rVV10": -0.85, "rev-vdW-DF2": -0.82, "RPBE": -0.79, "HSE06-D3(BJ)": -0.85, "ωB97M-V": -0.88}, {"member": "TiCl₄", "note": "F* + TiCl₄ → Cl* + TiFCl₃. Its own record lists a doubt.", "r²SCAN+rVV10": -0.52, "HSE06-D3(BJ)": -0.56, "rev-vdW-DF2": -0.54, "RPBE": -0.57, "ωB97M-V": -0.6}], "agreement": {"margin": 0.03, "all methods but RPBE": {"on_each_member's_sign": {"agree": 4, "disagree": 0}, "on_each_pair's_order": {"agree": 6, "disagree": 0}}, "all methods": {"on_each_member's_sign": {"agree": 4, "disagree": 0}, "on_each_pair's_order": {"agree": 6, "disagree": 0}}, "rev-vdW-DF2 against r²SCAN+rVV10": {"on_each_member's_sign": {"agree": 4, "disagree": 0}, "on_each_pair's_order": {"agree": 6, "disagree": 0}, "mean_difference": 0.0, "mean_absolute_difference_as_percent_of_the_mean_size": 4.1, "mean_absolute_difference_in_changes_between_members_as_percent_of_their_mean_size": 11.7}, "HSE06-D3(BJ) against r²SCAN+rVV10": {"on_each_member's_sign": {"agree": 4, "disagree": 0}, "on_each_pair's_order": {"agree": 6, "disagree": 0}, "mean_difference": -0.0375, "mean_absolute_difference_as_percent_of_the_mean_size": 6.1, "mean_absolute_difference_in_changes_between_members_as_percent_of_their_mean_size": 17.6}, "ωB97M-V against r²SCAN+rVV10": {"on_each_member's_sign": {"agree": 4, "disagree": 0}, "on_each_pair's_order": {"agree": 6, "disagree": 0}, "mean_difference": -0.0475, "mean_absolute_difference_as_percent_of_the_mean_size": 7.7, "mean_absolute_difference_in_changes_between_members_as_percent_of_their_mean_size": 9.0}, "RPBE against r²SCAN+rVV10": {"on_each_member's_sign": {"agree": 4, "disagree": 0}, "on_each_pair's_order": {"agree": 6, "disagree": 0}, "mean_difference": 0.0075, "mean_absolute_difference_as_percent_of_the_mean_size": 6.9, "mean_absolute_difference_in_changes_between_members_as_percent_of_their_mean_size": 20.7}}}]}